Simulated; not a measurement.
{"material": "amorphous Ti₀.₆Ca₀.₄O₁.₆ on monolayer MoS₂", "family": "amorphous insulators on monolayer channels", "design": {"channel": "MoS2", "host": "Ti", "guest": "Ca", "share": 0.4, "nitrogen": 0}, "what": "one periodic stack of amorphous Ti₀.₆Ca₀.₄O₁.₆ and monolayer MoS₂, with two interfaces", "formula": "Ca18Mo12Ti27H8O76S24", "method": "A stack is periodic, with one perfect trigonal prismatic sheet of 12 formula units between the two faces of a film of the insulator. The film was melted and quenched alone by the learned potential PET-MAD, with every mass set to 25 u, and four hydrogens on each face, which extra anions balance (two H₂O in an oxide). Restraints kept it within 21 Å, the anions apart, and each hydrogen on an anion near its face. That potential, with D3's dispersion, laid the sheet on the film and set the stack's height. Then r²SCAN+rVV10 relaxed its atoms for up to about eight steps at Γ, and r²SCAN at one other k-point lined up the sheet and the film's middle by the potentials at their atoms. The insulator's edges are medians over 6 cells of the glass alone, which PET-MAD quenched and r²SCAN relaxed. They are from PBE0 with 1/ε∞ of exact exchange, in one snapshot of PET-MAD's zero-point and 300 K vibrations. The sheet is cut from the 2H crystal, as r²SCAN+rVV10 relaxes that. Its edges are the free sheet's in HSE06, each moved as spin–orbit coupling moves r²SCAN's. The code is our DFT code, but for the crystal, the spin–orbit shifts and the glass's ε∞, which are VASP's.", "check_against_measurements": {"summary": "This method failed its check, against 20 barriers for holes by photoemission on MoS₂ and WS₂ of one or more layers. A change of insulator was 1.31 eV off (root mean square), where 0.5 was allowed and predicting no change gives 1.28. The values were 1.0 eV off, and the worst, one each of TiO₂ and ZnO, 2.5 eV. Three changes of channel on silica were 0.95 eV off, against 0.57. Six conduction edges by internal photoemission were from 0.4 eV too low to 1.4 eV too high. These figures are from before hydrogen was tethered to the anions in the melt. The channel's gap, which the barrier for electrons subtracts, is unchecked, as are the density, the permittivity and the bonds.", "properties": {}}, "caveats": ["The barriers rest on the dipoles of the film's faces, which the potential and the assumed amount of hydrogen set, and the standard errors leave that out. The potential feels no long-range field, and nothing keeps a film unpolarised. So a stack's barriers are for the film's middle, between faces whose own can differ by 2 eV. An insulator that is grown on a sheet may meet it quite differently, and its screening of the sheet's gap isn't included.", "A stack has a gap if r²SCAN gives it over 0.3 eV at its one k-point. The others are averaged in, and the mean is unsound if they are the majority.", "By our own rule, a cell is partly crystallised if its cations' strongest Bragg peak is over half a perfect crystal's. Glassy ones have 0.15 to 0.4 of it, and some lie between.", "The hybrid's gaps of these glasses can miss those of real films by about 2 eV either way. Silica's is 9.9 eV against a measured 8.9 (Afanas'ev and Stesmans, 2000).", "The quick quench leaves defects in some films, such as molecules of water, or silicon with under four anions."], "against_photoemission": "This very pair wasn't compared. In the check's TiO₂ on monolayer MoS₂, the barrier for holes is within 0.1 eV of one group's measured value. In the check's TiO₂ on multilayer MoS₂, the barrier for holes is 2.49 eV above one group's measured value. Those two groups' measurements conflict by about 2.5 eV, once the calculated change with thickness is allowed for. This design may miss by another amount.", "this_stack": {"electron_barrier_ev": 2.649, "hole_barrier_ev": 0.751, "r2scan_gap_at_one_k_point_ev": 1.872}, "mean_of_all_stacks": {"electron_barrier_ev": 2.148, "hole_barrier_ev": 1.252, "percent_with_a_gap": 100.0}, "partly_crystallised": false, "strongest_bragg_peak_of_the_cations": 0.252, "closest_pair_across_without_hydrogen": {"atoms": "S–O", "angstrom": 3.0}, "hydrogens_on_no_anion": 0, "oxygens_with_two_or_more_hydrogens": 1, "quench_ps": 15.0, "structure_from_learned_potential": {"lattice_angstrom": [[11.0, 0.0, 0.0], [-5.5, 9.526, 0.0], [0.0, 0.0, 24.973]], "sites_fractional": [["Mo", 0.1846, 0.6694, 0.0585], ["S", 0.8523, 0.3373, 0.9974], ["S", 0.8511, 0.3372, 0.1207], ["Mo", 0.3502, 0.003, 0.0579], ["S", 0.0178, 0.6711, 0.9967], ["S", 0.0179, 0.6704, 0.1205], ["Mo", 0.1839, 0.1702, 0.0586], ["S", 0.851, 0.8371, 0.996], ["S", 0.8504, 0.8374, 0.1206], ["Mo", 0.352, 0.503, 0.0593], ["S", 0.0183, 0.1704, 0.9961], ["S", 0.0175, 0.1693, 0.1209], ["Mo", 0.5181, 0.8369, 0.0579], ["S", 0.1876, 0.5026, 0.9974], ["S", 0.1852, 0.5038, 0.1212], ["Mo", 0.517, 0.3368, 0.0582], ["S", 0.1836, 0.0041, 0.9961], ["S", 0.1844, 0.0037, 0.1207], ["Mo", 0.6843, 0.6709, 0.0582], ["S", 0.3501, 0.3368, 0.9965], ["S", 0.351, 0.3361, 0.1211], ["Mo", 0.8519, 0.0037, 0.058], ["S", 0.5165, 0.6691, 0.9962], ["S", 0.5183, 0.6716, 0.1208], ["Mo", 0.6844, 0.1694, 0.0585], ["S", 0.3504, 0.836, 0.9957], ["S", 0.3508, 0.837, 0.12], ["Mo", 0.8514, 0.504, 0.0584], ["S", 0.518, 0.1702, 0.996], ["S", 0.5167, 0.1695, 0.1201], ["Mo", 0.0172, 0.8373, 0.0586], ["S", 0.6845, 0.5035, 0.9961], ["S", 0.685, 0.5047, 0.1199], ["Mo", 0.019, 0.3359, 0.0589], ["S", 0.6852, 0.004, 0.9959], ["S", 0.6862, 0.0035, 0.1199], ["O", 0.2828, 0.0129, 0.7296], ["Ti", 0.6409, 0.0599, 0.6717], ["Ti", 0.3932, 0.7473, 0.6724], ["Ti", 0.5219, 0.2071, 0.378], ["Ca", 0.2708, 0.3543, 0.3632], ["O", 0.8535, 0.9068, 0.5775], ["Ti", 0.2936, 0.9244, 0.4669], ["Ti", 0.2661, 0.6217, 0.2841], ["O", 0.4273, 0.805, 0.8229], ["O", 0.169, 0.5148, 0.7923], ["Ti", 0.8229, 0.7436, 0.2789], ["Ca", 0.6818, 0.0919, 0.8046], ["O", 0.0075, 0.4576, 0.5774], ["O", 0.1845, 0.6798, 0.2319], ["Ca", 0.2407, 0.6402, 0.42], ["O", 0.0259, 0.1751, 0.5321], ["O", 0.995, 0.9281, 0.7047], ["Ti", 0.1122, 0.8529, 0.7029], ["O", 0.4269, 0.3234, 0.6471], ["O", 0.12, 0.8224, 0.6341], ["O", 0.0004, 0.4496, 0.7006], ["O", 0.4334, 0.6316, 0.7061], ["O", 0.82, 0.8242, 0.4777], ["O", 0.3968, 0.1923, 0.5226], ["O", 0.1373, 0.3406, 0.6307], ["Ca", 0.7198, 0.6621, 0.5425], ["O", 0.548, 0.469, 0.4796], ["O", 0.722, 0.4022, 0.5456], ["Ti", 0.3914, 0.5012, 0.4912], ["O", 0.2816, 0.2517, 0.7855], ["Ti", 0.385, 0.1666, 0.7701], ["O", 0.4123, 0.5741, 0.4123], ["Ti", 0.9815, 0.3818, 0.8434], ["Ti", 0.1778, 0.4671, 0.5804], ["O", 0.7304, 0.2019, 0.7262], ["O", 0.0974, 0.3961, 0.3998], ["O", 0.2258, 0.9263, 0.2875], ["Ti", 0.5726, 0.3245, 0.501], ["O", 0.5012, 0.6574, 0.5251], ["O", 0.5474, 0.8856, 0.6334], ["Ti", 0.9232, 0.2627, 0.7113], ["O", 0.8197, 0.8982, 0.2982], ["O", 0.4427, 0.0674, 0.8135], ["O", 0.6139, 0.2391, 0.4475], ["O", 0.0674, 0.2152, 0.7231], ["O", 0.1127, 0.3206, 0.8605], ["O", 0.9718, 0.8852, 0.3865], ["O", 0.6705, 0.6251, 0.3468], ["Ca", 0.6949, 0.0794, 0.4324], ["Ca", 0.297, 0.5768, 0.8696], ["Ti", 0.0802, 0.5871, 0.7569], ["O", 0.8547, 0.6085, 0.4371], ["O", 0.0832, 0.1455, 0.3405], ["Ti", 0.8626, 0.9927, 0.5167], ["Ti", 0.1238, 0.8906, 0.5629], ["Ca", 0.9577, 0.5323, 0.4989], ["Ti", 0.9117, 0.0341, 0.3618], ["O", 0.9157, 0.6489, 0.318], ["O", 0.8276, 0.1358, 0.3425], ["O", 0.5447, 0.3045, 0.7403], ["Ca", 0.5645, 0.726, 0.7806], ["Ti", 0.2321, 0.1996, 0.526], ["O", 0.5894, 0.35, 0.233], ["O", 0.4885, 0.5736, 0.8488], ["O", 0.8026, 0.2528, 0.8745], ["Ca", 0.9458, 0.5817, 0.6313], ["Ca", 0.9611, 0.3665, 0.3322], ["O", 0.0061, 0.0276, 0.817], ["O", 0.5955, 0.1651, 0.6305], ["O", 0.2002, 0.4983, 0.4985], ["O", 0.1598, 0.7808, 0.8022], ["O", 0.5032, 0.9373, 0.7266], ["O", 0.9219, 0.0936, 0.436], ["O", 0.1674, 0.0678, 0.5856], ["O", 0.0697, 0.5253, 0.8975], ["O", 0.2841, 0.8926, 0.5428], ["O", 0.7495, 0.9495, 0.759], ["O", 0.2469, 0.7472, 0.7179], ["Ti", 0.0443, 0.2868, 0.4607], ["Ti", 0.0947, 0.2105, 0.8006], ["Ca", 0.009, 0.0873, 0.6341], ["O", 0.1882, 0.441, 0.2902], ["O", 0.654, 0.8732, 0.3867], ["O", 0.7225, 0.3761, 0.358], ["O", 0.2334, 0.2807, 0.4573], ["Ca", 0.8054, 0.2401, 0.5649], ["Ti", 0.5565, 0.6977, 0.3687], ["O", 0.9707, 0.7874, 0.2359], ["Ti", 0.8818, 0.904, 0.7651], ["Ca", 0.195, 0.0288, 0.3588], ["O", 0.5442, 0.0888, 0.3385], ["O", 0.2948, 0.6436, 0.6127], ["Ti", 0.9702, 0.8141, 0.4509], ["Ca", 0.6363, 0.9638, 0.299], ["O", 0.4061, 0.2453, 0.3376], ["Ti", 0.3632, 0.8858, 0.7792], ["O", 0.9254, 0.2404, 0.7894], ["O", 0.118, 0.97, 0.4898], ["O", 0.3115, 0.3816, 0.5525], ["O", 0.7115, 0.02, 0.5201], ["Ca", 0.475, 0.8421, 0.5455], ["Ti", 0.5731, 0.3156, 0.663], ["Ca", 0.2978, 0.3885, 0.6945], ["O", 0.3581, 0.066, 0.4173], ["O", 0.4602, 0.7072, 0.3078], ["O", 0.8973, 0.3064, 0.4788], ["Ti", 0.0996, 0.7522, 0.2747], ["O", 0.8335, 0.1407, 0.6502], ["O", 0.9623, 0.7184, 0.5449], ["O", 0.6667, 0.6329, 0.236], ["O", 0.4134, 0.8619, 0.4572], ["O", 0.1316, 0.7655, 0.4433], ["O", 0.1646, 0.6568, 0.3323], ["O", 0.9247, 0.4941, 0.8031], ["O", 0.7739, 0.7237, 0.7814], ["Ca", 0.437, 0.1169, 0.2614], ["Ti", 0.7837, 0.5544, 0.3707], ["Ca", 0.7627, 0.5245, 0.7543], ["O", 0.9782, 0.6748, 0.7192], ["O", 0.7247, 0.4861, 0.6629], ["O", 0.5387, 0.0045, 0.2291], ["H", 0.6467, 0.3631, 0.202], ["H", 0.583, 0.6332, 0.2474], ["H", 0.6048, 0.4446, 0.2398], ["H", 0.5278, 0.9631, 0.1944], ["H", 0.5411, 0.54, 0.8681], ["H", 0.7795, 0.2707, 0.9098], ["H", 0.124, 0.7887, 0.8362], ["H", 0.0324, 0.5854, 0.9062]]}, "structure_after_r2scan": {"lattice_angstrom": [[11.0, 0.0, 0.0], [-5.5, 9.526, 0.0], [0.0, 0.0, 24.973]], "sites_fractional": [["Mo", 0.2274, 0.6882, 0.0546], ["S", 0.8954, 0.3554, 0.9936], ["S", 0.8951, 0.3553, 0.1179], ["Mo", 0.3944, 0.0218, 0.0543], ["S", 0.0609, 0.6904, 0.993], ["S", 0.0616, 0.6889, 0.1176], ["Mo", 0.2284, 0.1891, 0.055], ["S", 0.8951, 0.8557, 0.9924], ["S", 0.8943, 0.8558, 0.1177], ["Mo", 0.3958, 0.5224, 0.0551], ["S", 0.0618, 0.1887, 0.9923], ["S", 0.0616, 0.1883, 0.1177], ["Mo", 0.5617, 0.8555, 0.0544], ["S", 0.2296, 0.5215, 0.9927], ["S", 0.2287, 0.5223, 0.1175], ["Mo", 0.5619, 0.3556, 0.0546], ["S", 0.2272, 0.0221, 0.9923], ["S", 0.2291, 0.0226, 0.1177], ["Mo", 0.7285, 0.6893, 0.055], ["S", 0.395, 0.3556, 0.9922], ["S", 0.3957, 0.3556, 0.1176], ["Mo", 0.895, 0.0222, 0.0548], ["S", 0.562, 0.6888, 0.9922], ["S", 0.562, 0.6898, 0.1175], ["Mo", 0.7283, 0.1882, 0.0551], ["S", 0.3943, 0.8547, 0.9917], ["S", 0.3938, 0.8544, 0.1163], ["Mo", 0.8953, 0.5225, 0.0551], ["S", 0.5621, 0.1889, 0.992], ["S", 0.5609, 0.188, 0.1167], ["Mo", 0.0612, 0.856, 0.0555], ["S", 0.729, 0.5227, 0.9922], ["S", 0.7286, 0.5225, 0.1173], ["Mo", 0.0621, 0.3549, 0.0551], ["S", 0.7287, 0.0225, 0.992], ["S", 0.7283, 0.0215, 0.1174], ["O", 0.271, 0.0118, 0.7283], ["Ti", 0.6243, 0.0549, 0.6729], ["Ti", 0.3773, 0.7419, 0.673], ["Ti", 0.5029, 0.1964, 0.3814], ["Ca", 0.2728, 0.3488, 0.3676], ["O", 0.8412, 0.9036, 0.5791], ["Ti", 0.2773, 0.9115, 0.4676], ["Ti", 0.2684, 0.6196, 0.2841], ["O", 0.4046, 0.7944, 0.8235], ["O", 0.1522, 0.5038, 0.7891], ["Ti", 0.8197, 0.7399, 0.2794], ["Ca", 0.6623, 0.0866, 0.8066], ["O", 0.9945, 0.4526, 0.5781], ["O", 0.1856, 0.6748, 0.2315], ["Ca", 0.2275, 0.6305, 0.4196], ["O", 0.0147, 0.1743, 0.5339], ["O", 0.9813, 0.9222, 0.7075], ["Ti", 0.0975, 0.8455, 0.7043], ["O", 0.4025, 0.315, 0.654], ["O", 0.1056, 0.8166, 0.6352], ["O", 0.9793, 0.4412, 0.7005], ["O", 0.4206, 0.6302, 0.7078], ["O", 0.8089, 0.8217, 0.4794], ["O", 0.3886, 0.1926, 0.5282], ["O", 0.119, 0.3329, 0.6337], ["Ca", 0.7079, 0.6602, 0.5437], ["O", 0.5357, 0.4638, 0.482], ["O", 0.7144, 0.3999, 0.5471], ["Ti", 0.382, 0.4983, 0.4934], ["O", 0.2648, 0.2464, 0.7881], ["Ti", 0.3675, 0.1604, 0.7715], ["O", 0.4062, 0.5726, 0.4147], ["Ti", 0.9619, 0.3764, 0.844], ["Ti", 0.1632, 0.458, 0.5821], ["O", 0.7152, 0.1938, 0.7282], ["O", 0.0949, 0.389, 0.3995], ["O", 0.2184, 0.9128, 0.2902], ["Ti", 0.5624, 0.3202, 0.5038], ["O", 0.4915, 0.6543, 0.5274], ["O", 0.5297, 0.8813, 0.6344], ["Ti", 0.9062, 0.2547, 0.7125], ["O", 0.8157, 0.8947, 0.2976], ["O", 0.4206, 0.0583, 0.8153], ["O", 0.5957, 0.2267, 0.4512], ["O", 0.0483, 0.2065, 0.7266], ["O", 0.0959, 0.3192, 0.863], ["O", 0.9584, 0.8797, 0.3881], ["O", 0.6647, 0.6292, 0.3476], ["Ca", 0.6959, 0.0876, 0.4321], ["Ca", 0.2789, 0.5666, 0.866], ["Ti", 0.0623, 0.5789, 0.7555], ["O", 0.8377, 0.6032, 0.4392], ["O", 0.0712, 0.146, 0.3414], ["Ti", 0.8528, 0.9907, 0.518], ["Ti", 0.1122, 0.8854, 0.564], ["Ca", 0.946, 0.5281, 0.4993], ["Ti", 0.9003, 0.0263, 0.3643], ["O", 0.9084, 0.644, 0.3189], ["O", 0.8173, 0.1292, 0.3436], ["O", 0.533, 0.2969, 0.7441], ["Ca", 0.5524, 0.7263, 0.7816], ["Ti", 0.2232, 0.1974, 0.5293], ["O", 0.5873, 0.3389, 0.2322], ["O", 0.474, 0.5688, 0.8483], ["O", 0.7794, 0.252, 0.8749], ["Ca", 0.9251, 0.5745, 0.6307], ["Ca", 0.9886, 0.3404, 0.3238], ["O", 0.9906, 0.0231, 0.8209], ["O", 0.5778, 0.161, 0.6333], ["O", 0.1867, 0.4901, 0.499], ["O", 0.1381, 0.7823, 0.7984], ["O", 0.4889, 0.9327, 0.7288], ["O", 0.9157, 0.0912, 0.4375], ["O", 0.1527, 0.0621, 0.5867], ["O", 0.0615, 0.53, 0.896], ["O", 0.2727, 0.887, 0.5435], ["O", 0.7371, 0.9475, 0.7615], ["O", 0.2301, 0.7415, 0.7181], ["Ti", 0.0383, 0.2863, 0.4623], ["Ti", 0.0778, 0.2052, 0.8037], ["Ca", 0.9955, 0.0805, 0.6369], ["O", 0.2098, 0.4403, 0.2884], ["O", 0.6549, 0.8746, 0.3889], ["O", 0.6827, 0.3723, 0.3619], ["O", 0.2265, 0.2762, 0.46], ["Ca", 0.7953, 0.2362, 0.5654], ["Ti", 0.5507, 0.6995, 0.3712], ["O", 0.967, 0.7783, 0.2358], ["Ti", 0.8692, 0.9013, 0.7679], ["Ca", 0.1785, 0.0192, 0.3583], ["O", 0.5343, 0.0824, 0.3425], ["O", 0.2794, 0.6341, 0.6143], ["Ti", 0.9573, 0.8085, 0.4529], ["Ca", 0.6292, 0.9617, 0.3], ["O", 0.3867, 0.229, 0.3377], ["Ti", 0.3455, 0.8797, 0.7797], ["O", 0.9076, 0.2347, 0.7925], ["O", 0.106, 0.9622, 0.4912], ["O", 0.2985, 0.3802, 0.5555], ["O", 0.7017, 0.0179, 0.5204], ["Ca", 0.4669, 0.8405, 0.5452], ["Ti", 0.5515, 0.3078, 0.6667], ["Ca", 0.2774, 0.3881, 0.6991], ["O", 0.3368, 0.0561, 0.4193], ["O", 0.4584, 0.716, 0.3104], ["O", 0.8879, 0.3037, 0.4779], ["Ti", 0.0923, 0.7398, 0.275], ["O", 0.8175, 0.1353, 0.6512], ["O", 0.9501, 0.7139, 0.5457], ["O", 0.6649, 0.622, 0.2362], ["O", 0.396, 0.8483, 0.4572], ["O", 0.1149, 0.753, 0.4443], ["O", 0.1532, 0.6371, 0.331], ["O", 0.9112, 0.4926, 0.8044], ["O", 0.7617, 0.7215, 0.7845], ["Ca", 0.4285, 0.1114, 0.2653], ["Ti", 0.7725, 0.5531, 0.3719], ["Ca", 0.7476, 0.5208, 0.7557], ["O", 0.9598, 0.665, 0.7181], ["O", 0.7034, 0.4778, 0.6646], ["O", 0.5392, 0.0102, 0.229], ["H", 0.6447, 0.3484, 0.2015], ["H", 0.5794, 0.6207, 0.2465], ["H", 0.6077, 0.4356, 0.2389], ["H", 0.5034, 0.951, 0.1979], ["H", 0.5214, 0.5237, 0.8633], ["H", 0.7489, 0.2762, 0.9073], ["H", 0.0981, 0.7992, 0.8299], ["H", 0.0325, 0.5992, 0.8932]]}, "definitions": "The barrier for holes is the channel's valence edge less the insulator's, and that for electrons is the insulator's conduction edge less the channel's. By our own rule, the glass's valence edge passes over one filled level for every 20 anions, which in oxides usually puts it 0.2 to 0.7 eV under the highest, and with nitrogen can put it further. Its conduction edge passes over up to as many empty levels that are spread over fewer than ten atoms.", "run_times": ["r²SCAN and HSE06 on the channel in our DFT code, 2 runs (3 to 12 atoms): 8 to 30 s each on 16 vCPUs (AMD EPYC, Intel Xeon).", "melt, quench and vibrations of the glass with PET-MAD, 6 runs (104 atoms): 1,650 to 1,858 s each on 4 vCPUs (AMD EPYC).", "r²SCAN relaxation of the glass in our DFT code, 6 runs (104 atoms): 216 to 1,390 s each on 16 vCPUs (AMD EPYC, Intel Xeon).", "levels of the glass in our DFT code, once with HSE06 and twice with dielectric-dependent PBE0, 6 runs (104 atoms): 281 to 527 s each on 16 vCPUs (AMD EPYC, Intel Xeon).", "melt and quench of the film with PET-MAD, 16 runs (129 atoms): 1,978 to 2,831 s each on 4 vCPUs (AMD EPYC).", "relaxation of the sheet on the film with PET-MAD and D3, 16 runs (165 atoms): 422 to 698 s each on 4 vCPUs (AMD EPYC).", "r²SCAN+rVV10 relaxation of the stack in our DFT code, 15 runs (165 atoms): 76 to 164 s each on 16 vCPUs (AMD EPYC, Intel Xeon).", "r²SCAN+rVV10 relaxation of the stack in our DFT code, with no result as it stopped with an error, 2 runs: 243 to 334 s each on 16 vCPUs (AMD EPYC)."]}